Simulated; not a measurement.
{"formula": "TiTa2Sb", "space_group": "P4_2/mmc", "property": "Bader charges", "method": {"name": "r²SCAN, with Bader's analysis of the density", "program": "our DFT code", "known_error": "In our tests on over 100 crystals, our DFT code's and VASP's mean charges of an element differed by 0.01 e in the median, and by about 0.3 e at most, in perchlorates, where our DFT code's match a calculation with all the electrons."}, "notes": ["A Bader charge is not an oxidation state: in a salt it's usually smaller, and in an alloy it also counts how the atoms share the space.", "Our own script averages the atoms' charges, and gives any maximum of the density on a bond between two like atoms of a non-metal or metalloid to those atoms.", "Electrons between the atoms, as in an electride, count as an atom's unless the density has a maximum there.", "The values leave out spin–orbit coupling."], "caution": "The crystal's structure or ground state is in some doubt; see the notes after the results.", "structure": {"cell": {"a": 5.283, "c": 5.186}, "sites": [["Ti", "2e", 0, 0, 0.25], ["Ta", "4k", 0.2504, 0.5, 0.5], ["Sb", "2c", 0, 0.5, 0]], "relaxed_in": "r²SCAN", "starting_structure": "a calculated one from the Open Quantum Materials Database"}, "values": {"mean_charges_e": {"Ti": 0.89, "Ta": 0.19, "Sb": -1.26}, "mean_basin_volumes_Å3": {"Ti": 12.3, "Ta": 18.1, "Sb": 23.9}}, "ground_state": {"method": "r²SCAN", "program": "our DFT code", "energy_above_hull_meV_per_atom": 92, "magnetic_order": "antiferromagnetic", "kind_of_order_is_decided_in_this_method": false}, "notes_on_the_results": {"notes": ["The remaining notes are on the crystal's structure and ground state.", "The magnetic order is undecided, since the lowest states are too close to rank with confidence. DFT often gives a metal weak moments that the real one lacks, so this one's may not be real."]}, "run_times": {"this_property": ["Our DFT code, r²SCAN single point with Bader charges (16 atoms, 300 k-points, spin-polarised): 65 s on 16 vCPUs (Intel Xeon)."]}}